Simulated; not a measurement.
{"formula": "V6PtAu", "space_group": "Pm-3", "property": "relaxed structure and formation energy", "method": {"name": "r²SCAN", "program": "our DFT code", "known_error": "On magnetic metals in our tests, it missed measured formation enthalpies by 0.08 eV per atom and volumes by 2% on average. Its competing phases and elements may have used any of our builds. Put on one zero, their energies agreed within 0.13 meV per atom in nine of ten, but about one magnetic run in fifty ended in another state."}, "notes": ["A learned potential took the relaxation's first steps, and DFT finished it. No distortion of lower symmetry was looked for, except any that an order of spins or orbitals brings, so the crystal may be unstable against one.", "The values with spin–orbit coupling rest on a further run, with no atom moved and the spins started along c. All the others leave it out. In our tests on six compounds, our DFT code and VASP differed by 0.01 eV per atom on average in the coupling's effect on the formation energy.", "The hull is built from a list of measured and predicted phases of these elements, in the same method. Most of those were relaxed by a learned potential and then loosely by DFT, which in a few left the potential's cell as it was.", "In our tests the cohesive energies of 22 transition metals missed by 0.4 eV per atom on average, and a compound carries its elements' errors in proportion.", "The states at the Fermi level are averaged over about 0.1 eV.", "The formation energy is relative to bcc V, fcc Pt and fcc Au.", "Our list of phases has no other structure of this formula, so none was compared.", "r²SCAN can give a metal moments that are too large, or that the real one lacks, and can choose the wrong order."], "values": {"formation_energy_eV_per_atom": -0.302, "energy_above_hull_meV_per_atom": 22, "cohesive_energy_eV_per_atom": 4.94, "band_gap_eV": 0.0, "states_at_fermi_level_per_eV_per_atom": 0.85, "unenhanced_sommerfeld_coefficient_mJ_per_K2_per_mol_of_atoms": 2.0, "density_g_per_cm3": 10.24, "volume_Å3_per_atom": 14.15, "magnetic_order": "antiferromagnetic", "kind_of_order_is_decided_in_this_method": true, "net_moment_μB_per_formula_unit": 0.0, "formation_energy_with_spin_orbit_eV_per_atom": -0.327, "band_gap_with_spin_orbit_eV": 0.0, "states_at_fermi_level_with_spin_orbit_per_eV_per_atom": 0.86, "dimensions_of_bonding": 3, "is_polar": false, "nearest_neighbours_Å": {"V–V": 2.38, "V–Pt": 2.7, "V–Au": 2.71}, "neighbours": {"V": "10 V (1 at 2.38, 1 at 2.46 and 8 at 2.96 Å), 2 Pt at 2.70 Å and 2 Au at 2.71 Å", "Pt": "12 V at 2.70 Å [icosahedron]", "Au": "12 V at 2.71 Å [icosahedron]"}, "lowest_mixture_of_other_formulas": [{"formula": "V13Pt3", "space_group": "Fm-3", "share_of_atoms": 0.667, "formation_energy_eV_per_atom": -0.419, "structure_is_from": "our own calculations"}, {"formula": "V3Au", "space_group": "Pm-3n", "share_of_atoms": 0.233, "formation_energy_eV_per_atom": -0.121, "structure_is_from": "the Materials Project"}, {"formula": "VAu2", "space_group": "Immm", "share_of_atoms": 0.1, "formation_energy_eV_per_atom": -0.168, "structure_is_from": "the Materials Project"}], "energy_above_that_mixture_meV_per_atom": 22}, "structure": {"cell": {"a": 4.837}, "sites": [["V", "6f", 0.246, 0, 0.5], ["Pt", "1a", 0, 0, 0], ["Au", "1b", 0.5, 0.5, 0.5]], "relaxed_in": "r²SCAN", "before_relaxation": {"source": "a calculated one from the Open Quantum Materials Database", "space_group": "Pm-3", "cell": {"a": 4.814}, "sites": [["V", "6f", 0.2431, 0, 0.5], ["Pt", "1a", 0, 0, 0], ["Au", "1b", 0.5, 0.5, 0.5]]}}, "notes_on_the_results": {"notes": ["The relaxed crystal is itself among the listed phases, one built by analogy with a form of Nb₆PtAu."]}, "run_times": {"relaxation_and_ground_state": ["The learned potential PET-OMat, first guess at the structure, which DFT may not use (8 atoms): 7 s on 4 vCPUs (Intel Xeon).", "Our DFT code, r²SCAN single point, 11 runs (8 atoms): from 8 s (5×5×5 k-mesh, spin-polarised) to 32 s (432 k-points, spin-polarised, light settings) on 4 vCPUs (AMD EPYC), summing to 3.9 min.", "Our DFT code, r²SCAN single point, 5 runs (spin-polarised): from 14 s (8 atoms, 432 k-points, light settings) to 38 s (16 atoms, 216 k-points, light settings) on 16 vCPUs (AMD EPYC), summing to 2.3 min.", "Our DFT code, r²SCAN relaxation, 3 runs (8 atoms, 432 k-points, spin-polarised): from 9 s (4 steps) to 20 s (5 steps) on 16 vCPUs (AMD EPYC), summing to 39 s.", "Our DFT code, r²SCAN single point with band energies (8 atoms, 864 k-points, bands at 342 k-points, spin-polarised): 42 s on 16 vCPUs (AMD EPYC).", "Our DFT code, r²SCAN single point with density of states (8 atoms, 6×6×6 k-mesh, 12×12×12 k-mesh for the density of states, spin-polarised): 20 s on 16 vCPUs (AMD EPYC).", "Our DFT code, r²SCAN+SOC single point with density of states (8 atoms, 6×6×6 k-mesh, 12×12×12 k-mesh for the density of states): 3.3 min on 16 vCPUs (AMD EPYC).", "Together these used 2.2 vCPU-hours."]}}